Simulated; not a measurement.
{"formula": "C10H16Eu2Mo4N2O22", "space_group": "P1", "property": "relaxed structure and formation energy", "method": {"name": "r²SCAN+U+rVV10 (U = 2.7 eV on Mo)", "program": "dft", "known_error": "On molecular and organic crystals with hydrogen in our tests, none with a Hubbard U, it put 14 formation energies 0.1 eV per atom below their measured enthalpies, and made volumes 5% too small, on average. Its competing phases and elements may have used any of our builds. Put on one zero, their energies agreed within 0.13 meV per atom in nine of ten, but about one magnetic run in fifty ended in another state."}, "notes": ["The hull is built from a list of measured and predicted phases of these elements, in the same method. Most of those were relaxed by a learned potential and then loosely by DFT, which in a few left the potential's cell as it was.", "The formula unit of a net moment is EuMo₂C₅O₁₁NH₈.", "The energies of the metals with a U, and of O₂, F₂ and Cl₂, each have a shift that is fitted to measured formation enthalpies.", "The formation energy leaves out zero-point energy, which matters with so much hydrogen.", "An organic compound can lie far above the hull and still keep, since its bonds change only over high barriers.", "The groups are judged by their atoms' distances, and leave out bonds to metals.", "A label such as N1 counts that element's sites, in the structure's order.", "Our list of phases has no other structure of this formula, so none was compared.", "r²SCAN puts Eu's filled 4f levels too high, which narrows the gap of a compound of divalent Eu or closes it, and its volume can be 5% too small. It also binds trivalent Eu too weakly, by about 0.6 eV for each Eu atom beyond its usual error, in our test against measurement.", "Beside the open 4f shell of trivalent Ce, Eu or Yb, the gap in r²SCAN+U+rVV10 usually opens at the 4f levels, and was 4 to 8 times too narrow in our tests on five oxides.", "r²SCAN+U+rVV10 can choose the wrong magnetic order, or give one to a crystal that really has none."], "caution": "Some of these results are doubtful; see the notes after them.", "values": {"formation_energy_eV_per_atom": -1.204, "energy_above_hull_meV_per_atom": 163, "band_gap_eV": 0.14, "gap_is_direct": false, "least_direct_gap_eV": 0.16, "density_g_per_cm3": 3.49, "volume_Å3_per_atom": 10.24, "magnetic_order": "ferrimagnetic", "kind_of_order_is_decided_in_this_method": false, "net_moment_μB_per_formula_unit": 6.0, "covalent_groups_of_non_metals_per_formula_unit": {"C10H12N2O8": 1, "H2O": 2}, "dimensions_of_bonding": 3, "is_polar": true, "nearest_neighbours_Å": {"H–O": 0.97, "H–C": 1.09, "C–O": 1.23, "N–C": 1.48, "Mo–O": 1.7, "Eu–O": 2.29}, "neighbours": {"N1 and N2": "3 C at 1.48 to 1.50 Å and 1 Mo at 2.42 to 2.46 Å", "H1, H2, H3, H5, H6, H7, H8, H9, H13, H14, H15 and H16": "1 C at 1.09 to 1.10 Å", "H4 and H11": "1 O at 0.97 to 0.98 Å, facing 1 O at 1.81 to 1.86 Å (O–H···O 161 to 177°)", "H10": "1 O at 0.97 Å, facing 1 O at 2.27 Å (O–H···O 170°)", "H12": "1 O at 0.98 Å, facing 1 O at 1.64 Å (O–H···O 178°)", "Eu1": "7 O at 2.29 to 2.44 Å", "Eu2": "8 O at 2.30 to 2.58 Å", "Mo1 and Mo2": "4 O at 1.76 to 1.79 Å [MoO₄ tetrahedron, angles 104 to 116°]", "Mo3 and Mo4": "5 O (1 at 1.70 to 1.71 and 4 at 1.93 to 2.07 Å), 1 N at 2.42 to 2.46 Å and 1 Mo at 2.62 Å [MoO₅N octahedron, uneven bonds, angles 70 to 111°]", "C1, C3, C4, C5, C7 and C10": "2 H at 1.09 to 1.10 Å (105 to 109° apart), 1 N at 1.48 to 1.50 Å and 1 C at 1.50 to 1.52 Å (N–C–C 107 to 120°)", "C2, C6, C8 and C9": "2 O at 1.23 to 1.28 Å (123 to 124° apart) and 1 C at 1.50 to 1.52 Å", "O1, O15, O17 and O20": "1 C at 1.28 Å and 1 Mo at 2.05 to 2.07 Å (C–O–Mo 123 to 127°)", "O2, O6, O11 and O18": "1 C at 1.23 to 1.24 Å and 1 Eu at 2.40 to 2.51 Å", "O3, O4, O5, O10, O12, O14, O19 and O21": "1 Mo at 1.76 to 1.79 Å and 1 Eu at 2.29 to 2.35 Å", "O7 and O8": "2 H at 0.97 to 0.98 Å (108° apart) and 1 Eu at 2.44 to 2.54 Å", "O9": "1 Mo at 1.71 Å", "O13": "1 Mo at 1.70 Å and 1 Eu at 2.58 Å", "O16": "1 H at 1.64 Å (bonded to another atom) and 2 Mo at 1.93 and 1.94 Å (Mo–O–Mo 85°)", "O22": "1 H at 1.86 Å (bonded to another atom) and 2 Mo at 1.94 Å (Mo–O–Mo 85°)"}, "shortest_distances_of_other_pairs_Å": {"Eu–Mo": 3.68}, "lowest_mixture_of_other_formulas": [{"formula": "NH4HCO3", "space_group": "Pccn", "share_of_atoms": 0.357, "formation_energy_eV_per_atom": -0.981, "structure_is_from": "the Materials Project"}, {"formula": "MoO2", "space_group": "P4_2/mnm", "share_of_atoms": 0.179, "formation_energy_eV_per_atom": -2.067, "structure_is_from": "the Materials Project"}, {"formula": "H2O", "space_group": "R-3", "share_of_atoms": 0.161, "formation_energy_eV_per_atom": -1.085, "structure_is_from": "the Materials Project"}, {"formula": "EuCO3", "space_group": "Pnma", "share_of_atoms": 0.119, "formation_energy_eV_per_atom": -2.474, "structure_is_from": "the Materials Project"}, {"formula": "C", "share_of_atoms": 0.119}, {"formula": "Eu2Mo2O7", "space_group": "R-3m", "share_of_atoms": 0.066, "formation_energy_eV_per_atom": -2.72, "structure_is_from": "the Materials Project"}], "energy_above_that_mixture_meV_per_atom": 163}, "structure": {"cell": {"a": 7.026, "b": 7.429, "c": 11.688, "alpha": 79.98, "beta": 72.73, "gamma": 89.11}, "sites": [["N", "1a", 0, 0, 0], ["N", "1a", 0.0601, 0.3153, 0.7324], ["H", "1a", 0.0309, 0.8189, 0.155], ["H", "1a", 0.1173, 0.5769, 0.6138], ["H", "1a", 0.2226, 0.4076, 0.8362], ["H", "1a", 0.2239, 0.8167, 0.7196], ["H", "1a", 0.2529, 0.1697, 0.9683], ["H", "1a", 0.2548, 0.8717, 0.039], ["H", "1a", 0.2559, 0.052, 0.8497], ["H", "1a", 0.2959, 0.1433, 0.6667], ["H", "1a", 0.3595, 0.3801, 0.6173], ["H", "1a", 0.4137, 0.7571, 0.7608], ["H", "1a", 0.5385, 0.4844, 0.9556], ["H", "1a", 0.5723, 0.2715, 0.9685], ["H", "1a", 0.812, 0.2113, 0.0669], ["H", "1a", 0.9486, 0.1083, 0.1647], ["H", "1a", 0.9702, 0.359, 0.912], ["H", "1a", 0.9949, 0.5846, 0.7655], ["Eu", "1a", 0.2957, 0.4082, 0.2133], ["Eu", "1a", 0.6045, 0.8556, 0.493], ["Mo", "1a", 0.2042, 0.8859, 0.3402], ["Mo", "1a", 0.695, 0.3944, 0.3586], ["Mo", "1a", 0.7679, 0.8672, 0.9132], ["Mo", "1a", 0.8031, 0.1145, 0.7184], ["C", "1a", 0.0038, 0.5053, 0.6941], ["C", "1a", 0.066, 0.6648, 0.0186], ["C", "1a", 0.0956, 0.8438, 0.0559], ["C", "1a", 0.1006, 0.3076, 0.8517], ["C", "1a", 0.1614, 0.1296, 0.9148], ["C", "1a", 0.1775, 0.2636, 0.5261], ["C", "1a", 0.2403, 0.276, 0.6375], ["C", "1a", 0.6925, 0.9508, 0.1645], ["C", "1a", 0.805, 0.5195, 0.6692], ["C", "1a", 0.87, 0.0823, 0.1008], ["O", "1a", 0.0044, 0.1902, 0.5467], ["O", "1a", 0.1531, 0.5294, 0.0524], ["O", "1a", 0.2614, 0.0967, 0.2336], ["O", "1a", 0.2776, 0.696, 0.2678], ["O", "1a", 0.2814, 0.8762, 0.4726], ["O", "1a", 0.2874, 0.3244, 0.4226], ["O", "1a", 0.3485, 0.7517, 0.6991], ["O", "1a", 0.5086, 0.3687, 0.0125], ["O", "1a", 0.5908, 0.7258, 0.8968], ["O", "1a", 0.601, 0.5677, 0.4455], ["O", "1a", 0.607, 0.9351, 0.2748], ["O", "1a", 0.6175, 0.4202, 0.2256], ["O", "1a", 0.636, 0.0182, 0.6648], ["O", "1a", 0.6364, 0.1723, 0.4444], ["O", "1a", 0.6367, 0.8594, 0.096], ["O", "1a", 0.6837, 0.1161, 0.8904], ["O", "1a", 0.6953, 0.3735, 0.6931], ["O", "1a", 0.7556, 0.6728, 0.631], ["O", "1a", 0.9423, 0.8687, 0.388], ["O", "1a", 0.9472, 0.6595, 0.9549], ["O", "1a", 0.957, 0.42, 0.3065], ["O", "1a", 0.9814, 0.9298, 0.7612]], "relaxed_in": "r²SCAN+U+rVV10 (U = 2.7 eV on Mo)", "before_relaxation": {"source": "a measured one from the Crystallography Open Database", "space_group": "C2", "cell": {"a": 10.338, "b": 10.556, "c": 12.072, "beta": 109.82}, "sites": [["N", "4c", 0.1475, 0, 0.6246], ["H", "4c", 0.0059, 0.0343, 0.7029], ["H", "4c", 0.1062, 0.1761, 0.5544], ["H", "4c", 0.1127, 0.0748, 0.4624], ["H", "4c", 0.1465, 0.1035, 0.7657], ["H", "4c", 0.1683, 0.5601, 0.2633], ["H", "4c", 0.18, 0.8802, 0.335], ["H", "4c", 0.1832, 0.579, 0.3957], ["H", "4c", 0.205, 0.4262, 0.649], ["Eu", "4c", 0.2136, 0.416, 0.8733], ["Mo", "2a", 0, 0.1655, 0], ["Mo", "2a", 0, 0.6593, 0], ["Mo", "4c", 0.1103, 0.7744, 0.59], ["C", "4c", 0.0774, 0.0911, 0.526], ["C", "4c", 0.1051, 0.0253, 0.7279], ["C", "4c", 0.1192, 0.405, 0.336], ["C", "4c", 0.151, 0.9161, 0.8135], ["C", "4c", 0.2004, 0.5204, 0.3404], ["O", "4c", 0.0087, 0.4085, 0.7076], ["O", "4c", 0.0727, 0.561, 0.9185], ["O", "4c", 0.0782, 0.8117, 0.4244], ["O", "4c", 0.0875, 0.2593, 0.9289], ["O", "4c", 0.1197, 0.07, 0.1064], ["O", "4c", 0.1283, 0.754, 0.0983], ["O", "4c", 0.1338, 0.6156, 0.6056], ["O", "4c", 0.1602, 0.8093, 0.7701], ["O", "4c", 0.1753, 0.9364, 0.9198], ["O", "4c", 0.1823, 0.3016, 0.3833], ["O", "4c", 0.2476, 0.8824, 0.3119]]}}, "measured": ["The calculation began from the structure of COD 4350547 (Luo and Xu, Inorganic chemistry, 2006, doi:10.1021/ic0611793)."], "notes_on_the_results": {"notes": ["One compound that might be among its lowest competing phases, Eu₄Mo₄O₁₁ (from the Materials Project, space group Pbam, with 76 atoms in its primitive cell), went uncalculated, so the energy above the hull may be too low.", "A learned potential took the first steps in at least one of the crystal's relaxations, and DFT finished the one that gave this structure. No distortion of lower symmetry was looked for, except any that an order of spins or orbitals brings, so the crystal may be unstable against one.", "Its volume ends 7% smaller than in the measured structure from which it began.", "The crystal's relaxation began in space group C2 with 56 atoms in the primitive cell, and didn't keep that symmetry.", "Through its 7 O, Eu1 shares corners with 4 Mo. Through its 8 O, Eu2 shares corners with 5 Mo. Through their 4 O, Mo1 and Mo2 each share corners with 4 Eu. Through its 1 N and 5 O, Mo3 shares an edge with 1 Mo. Through its 1 N and 5 O, Mo4 shares an edge with 1 Mo, and a corner with 1 Eu. That count leaves out C.", "The formation energy is relative to N₂ molecules, H₂ molecules, distorted bcc Eu (antiferromagnetic in r²SCAN+rVV10), Mo's fitted energy, graphite and O₂'s fitted energy.", "Its Eu has a moment of about 6 μB, which marks it as trivalent, or nearly so. The real trivalent ion has no moment in its ground state, since its orbital moment, which is left out here, cancels its spin. r²SCAN+U+rVV10 also puts its one empty majority-spin 4f level at or just above the Fermi level, which closes any real gap or makes it far too narrow.", "The magnetic order is undecided, since an order that lay near or below parallel spins in rougher runs has no final run on this structure.", "Occupations of the d shells' natural orbitals, out of 1 for each spin, with U = 2.7 eV on Mo: Mo2, 0.41, 0.40 × 2, 0.39, 0.38 in both spins; Mo1, 0.41, 0.40 × 2, 0.39 × 2 in both spins; Mo4, majority 0.82, 0.42, 0.38, 0.36, 0.33 and minority 0.40, 0.39, 0.35, 0.31, 0.30; Mo3, majority 0.84, 0.41, 0.38, 0.37, 0.33 and minority 0.40, 0.39, 0.35, 0.32, 0.30.", "The electrons with a U may settle in several states, and this is the lowest that a search found in this cell.", "The band gap is indirect, from the zone-boundary point k = (0, 0.5, 0) to the zone-boundary point k = (0, 0, 0.5). Both edges of the gap belong to the majority spin. The least direct gap within one spin lies at the zone-boundary point k = (0, 0.5, 0). Here k is in the reciprocal axes of the conventional cell.", "A U works against bonds between atoms of Mo or W, and favours moments in their place. In our tests on real crystals that kept such bonds, the U raised the energies above the hull of four oxides of the type A₂Mo₃O₈ by 90 to 125 meV per atom, but those of two other oxides by under 40. There are such bonds in this crystal, whose energy above the hull may therefore be much too high, unless the competing phases have them too."]}, "run_times": {"relaxation_and_ground_state": ["The learned potential PET-OMat, first guess at the structure, which DFT may not use (56 atoms): 25 s on 4 vCPUs (AMD EPYC).", "r²SCAN+U+rVV10 single point, 91 runs (spin-polarised): from 23 s (56 atoms, 12 k-points, light settings) to 7.8 min (112 atoms, 48 k-points) on 16 vCPUs (AMD EPYC), summing to 2.9 h.", "r²SCAN+U+rVV10 search for the lowest filling of the orbitals, 5 runs (spin-polarised, light settings): from 1.7 min (56 atoms, 6 k-points) to 7.0 min (56 atoms, 9 k-points) on 16 vCPUs, summing to 17 min.", "r²SCAN+U+rVV10 search for the lowest filling of the orbitals (56 atoms, 6 k-points, spin-polarised, light settings): 13 min on 4 vCPUs (Intel Xeon).", "r²SCAN+U+rVV10 relaxation, 15 runs (spin-polarised): from 93 s (56 atoms, 36 k-points, 2 steps) to 20 min (112 atoms, 40 k-points, 10 steps) on 16 vCPUs (AMD EPYC), summing to 2.3 h.", "r²SCAN+U+rVV10 relaxation, 10 runs (spin-polarised): from 1.8 min (56 atoms, 36 k-points, 2 steps) to 70 min (112 atoms, 45 k-points, 12 steps) on 16 vCPUs (Intel Xeon), summing to 3.7 h.", "r²SCAN+U+rVV10 single point, 36 runs (spin-polarised): from 29 s (56 atoms, 12 k-points, light settings) to 19 min (112 atoms, 40 k-points) on 16 vCPUs (Intel Xeon), summing to 3.2 h.", "r²SCAN+U+rVV10 single point (56 atoms, 18 k-points, spin-polarised): 3.0 min on 4 vCPUs (Intel Xeon).", "r²SCAN+U+rVV10 single point with band energies, 2 runs (56 atoms, 72 k-points, spin-polarised): 5.8 min (bands at 30 k-points) and 8.3 min (bands at 156 k-points) on 16 vCPUs (Intel Xeon).", "Together these used 202 vCPU-hours."]}}